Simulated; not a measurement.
{"formula": "La5Fe2B6", "space_group": "R-3m", "property": "magnetic ground state among collinear orders", "method": {"name": "r²SCAN", "program": "dft", "known_error": "On metals of V to Ni other than oxides and halides in our tests, it told rightly whether a magnet has a net moment or is an antiferromagnet in 82 of 96, made strong magnets' net moments 14% too large on average, and gave moments to 13 of 22 that have no magnetic order. Its competing phases and elements may have used any of our builds. Put on one zero, their energies agreed within 0.13 meV per atom in nine of ten, but about one magnetic run in fifty ended in another state."}, "notes": ["The moments are spins alone, and a site's is that within a sphere whose radius is about 0.4 of its atom's shortest bond.", "A label such as La1 counts that element's sites, in the structure's order.", "r²SCAN puts the magnetic metals Cr, Fe and Co too low in energy beside many of their compounds, so one that has been made can seem unstable, most of all where that element is among its competing phases.", "Plain r²SCAN's moments in the antiferromagnetic metals that we tested were about right where the measured ones are large, but 1 to 2 μB too high where those are about 2 μB or less. Plain r²SCAN also gives moments, small or large, to many metals that have no magnetic order."], "caution": "Some of these results are doubtful; see the notes after them.", "structure": {"cell": {"a": 5.454, "c": 26.395}, "sites": [["La", "3a", 0, 0, 0], ["La", "6c", 0, 0, 0.248], ["La", "6c", 0, 0, 0.4199], ["Fe", "6c", 0, 0, 0.1221], ["B", "18g", 0.3334, 0, 0.5]], "relaxed_in": "r²SCAN", "starting_structure": "a calculated one, made by putting other elements into a structure from the Materials Project or the Crystallography Open Database and relaxing it with the learned potential PET-OMat"}, "values": {"magnetic_order": "antiferromagnetic", "kind_of_order_is_decided_in_this_method": true, "net_moment_μB_per_formula_unit": 0.0, "site_moments_μB": {"La1": [0.32, -0.32], "La2": [0.1, -0.1], "La3": [0.09, -0.09], "Fe": [1.93, -1.93]}, "list_of_orders": [{"order": "the ground state's order (spins opposed in all of the Fe–Fe pairs at 3.91 Å and none at 6.33 Å)", "energy_meV_per_magnetic_atom": -64}, {"order": "spins opposed in 2/3 of the Fe–Fe pairs at 3.91 Å and none at 6.33 Å", "energy_meV_per_magnetic_atom": -55}, {"order": "spins opposed in all of the Fe–Fe pairs at 3.91 Å and all at 6.33 Å", "energy_meV_per_magnetic_atom": -43}, {"order": "spins opposed in 2/3 of the Fe–Fe pairs at 3.91 Å and all at 6.33 Å", "energy_meV_per_magnetic_atom": -36}, {"order": "parallel spins", "energy_meV_per_magnetic_atom": 0}]}, "ground_state": {"method": "r²SCAN", "program": "dft", "energy_above_hull_meV_per_atom": 21}, "notes_on_the_results": {"notes": ["By their coarse meshes of k-points, the list's energies can be several meV off.", "Spins are opposed in all of the Fe–Fe pairs at 3.93 Å and in none at 5.45 Å. The spins form (001) layers 2.4 to 6.4 Å apart, two up and two down.", "This is the lowest state found from 14 collinear starts. The list's distances and energies, per Fe, are from rougher runs with fewer k-points, on the structure relaxed from parallel spins. With the two compared states relaxed and with the full k-points, this state lies 75 meV per Fe below parallel spins. The list leaves out further states, from −27 up."]}}